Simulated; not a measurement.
{"formula": "Pt2VS6", "space_group": "P-1", "property": "one free layer's structure and bands, and the energy to peel it off the crystal", "method": {"name": "r²SCAN+rVV10, with HSE06 for the gap that is marked so", "program": "dft", "known_error": "Layers with moments or a Hubbard U are all but untested against measurement, and in our tests of r²SCAN+rVV10 on others its exfoliation energies lay within the wide scatter of measurements for three crystals and 35% under the one measurement for a fourth, the gaps of 11 monolayers were on average a fifth narrower than tunnelling spectra give on a substrate (which itself narrows them), and the ionisation energies of three dichalcogenides were within 0.15 eV of the usual values on a substrate, so that with the narrow gaps their affinities came out 0.4 to 0.6 eV too large, while wide-gap BN's ionisation energy was 1.5 eV too small. Those tests were all without HSE06."}, "notes": ["Here k is in the reciprocal vectors of the layer's cell.", "The layer's other figures leave out spin–orbit coupling.", "The free layer keeps the order of spins that it has within the crystal, and no other was tried.", "The shortest contact between the crystal's layers is S–S.", "The layer was relaxed with about 14 Å of vacuum between its images, keeping its symmetry, and wasn't tested for distortions or unstable vibrations. Its cell is converged to about 0.3% by its stress, with any steps made between relaxations in fixed cells.", "The space group and the ground state are the bulk crystal's, as are the sizes of the errors in the later notes, though their warnings about the method hold for the layer too.", "The remaining notes are on the crystal's structure and ground state.", "r²SCAN+rVV10 can choose the wrong magnetic order, or give one to a crystal that really has none."], "caution": "Some of these results are doubtful; see the notes after them.", "values": {"exfoliation_energy_meV_per_Å2": 20.5, "exfoliation_energy_meV_per_atom": 70, "exfoliation_energy_from_a_better_stacking_meV_per_Å2": 21.0, "layer_band_gap_eV": 0.18, "layer_gap_is_direct": null, "layer_least_direct_gap_within_one_spin_eV": 0.26, "layer_least_direct_gap_at": "Γ", "layer_band_gap_hse06_eV": 1.11, "layer_band_gap_with_spin_orbit_eV": 0.18, "layer_ionisation_energy_eV": 6.04, "layer_electron_affinity_eV": 5.87, "layer_magnetic_order": "ferromagnetic", "layer_net_moment_μB_per_formula_unit": 1.0, "layer_thickness_between_outermost_nuclei_Å": 2.86, "layer_strain_when_freed_percent": {"least": -0.2, "greatest": -0.1}, "layer_spacing_in_the_crystal_Å": 5.66, "shortest_contact_between_layers_Å": 3.51}, "structure": {"free_layer": {"layer_group_in_its_standard_setting": "p-1", "cell": {"a": 6.939, "b": 8.992, "gamma": 99.25}, "columns": ["element", "x", "y", "height_Å", "moment_within_its_sphere_μB"], "atoms": [["Pt", 0.9128, 0.6765, -0.019, -0.01], ["Pt", 0.5893, 0.3322, -0.015, 0.02], ["Pt", 0.4107, 0.6678, 0.015, 0.02], ["Pt", 0.0872, 0.3235, 0.019, -0.01], ["V", 0.7559, 0.9724, -0.134, 1.01], ["V", 0.2441, 0.0276, 0.134, 1.01], ["S", 0.9863, 0.8975, -1.428, -0.08], ["S", 0.3192, 0.2269, -1.367, -0.04], ["S", 0.6384, 0.5583, -1.291, 0.03], ["S", 0.4655, 0.8901, -1.288, -0.07], ["S", 0.811, 0.2153, -1.282, -0.03], ["S", 0.1362, 0.5528, -1.235, 0.01], ["S", 0.8638, 0.4472, 1.235, 0.01], ["S", 0.189, 0.7847, 1.282, -0.03], ["S", 0.5345, 0.1099, 1.288, -0.07], ["S", 0.3616, 0.4417, 1.291, 0.03], ["S", 0.6808, 0.7731, 1.367, -0.04], ["S", 0.0137, 0.1025, 1.428, -0.08]], "relaxed_in": "r²SCAN+rVV10"}, "bulk_crystal": {"cell": {"a": 6.012, "b": 6.947, "c": 9.004, "alpha": 99.2, "beta": 95.52, "gamma": 107.79}, "sites": [["Pt", "2i", 0.0014, 0.4131, 0.1765], ["Pt", "2i", 0.0034, 0.0903, 0.8325], ["V", "2i", 0.0227, 0.2635, 0.4747], ["S", "2i", 0.2181, 0.698, 0.0751], ["S", "2i", 0.2261, 0.0307, 0.4123], ["S", "2i", 0.2271, 0.2035, 0.0816], ["S", "2i", 0.2275, 0.3757, 0.7375], ["S", "2i", 0.2429, 0.889, 0.7509], ["S", "2i", 0.2497, 0.5586, 0.4216]], "relaxed_in": "r²SCAN+rVV10", "starting_structure": "a calculated one from the Alexandria database"}}, "ground_state": {"method": "r²SCAN+rVV10", "program": "dft", "energy_above_hull_meV_per_atom": 61, "magnetic_order": "ferromagnetic", "kind_of_order_is_decided_in_this_method": false}, "notes_on_the_results": {"notes": ["By an estimate from runs of rigid layers, the crystal would gain 0.4 meV/Å² by sliding its layers to another stacking.", "The layer's gap comes out indirect, with its valence top at a point near k = (0.42, 0.05) and its conduction bottom at Γ, but by under 0.1 eV, too little for the method to settle.", "In HSE06, by the DFT code, at the same positions and without spin–orbit coupling, the layer's gap is 1.11 eV. The crystal's gap in HSE06 is 0.92 eV.", "In the DFT code's r²SCAN+rVV10, the layer's gap is 0.18 eV with spin–orbit coupling and 0.18 eV without. The gaps alone don't show whether it has inverted the bands. The run with the coupling was started with the spins along the layer's normal.", "The remaining notes are on the crystal's structure and ground state.", "The crystal's relaxation began in space group C2/m with 9 atoms in the primitive cell, and didn't keep that symmetry.", "The magnetic order is undecided, since the lowest states are too close to rank with confidence.", "Calculated moments can open a gap as narrow as this crystal's in one that is really a metal, as r²SCAN's do in TaSe₂, though a real gap may also be wider."]}, "run_times": {"this_property": ["r²SCAN+rVV10 single point, 11 runs (spin-polarised): from 20 s (18 atoms, 20 k-points, cell with vacuum) to 4.0 min (36 atoms, 288 k-points) on 16 vCPUs (AMD EPYC), summing to 31 min.", "r²SCAN+rVV10 relaxation in a fixed cell, 5 runs (36 atoms, 24 k-points, spin-polarised, cell with vacuum): from 1.8 min (5 steps) to 2.9 min (6 steps) on 16 vCPUs (AMD EPYC), summing to 13 min.", "r²SCAN+rVV10 single point with band energies, 5 runs (18 atoms, spin-polarised, cell with vacuum): from 25 s (12 k-points, bands at 18 k-points) to 73 s (20 k-points, bands at 77 k-points) on 16 vCPUs (AMD EPYC), summing to 4.4 min.", "HSE06 single point with band energies (18 atoms, 6 k-points, bands at 3 k-points, spin-polarised, cell with vacuum): 44 s on 32 vCPUs (AMD EPYC).", "HSE06 single point with band energies, 5 runs (18 atoms, 24 k-points, spin-polarised): from 66 s (bands at 5 k-points) to 91 s (bands at 7 k-points) on 16 vCPUs (AMD EPYC), summing to 6.5 min.", "PBEsol+U single point, 6 runs (18 atoms, 8 k-points, spin-polarised): 10 to 15 s each on 4 vCPUs (AMD EPYC), summing to 77 s.", "PBEsol+U search for the lowest filling of the orbitals (18 atoms, 8 k-points, spin-polarised, light settings): 90 s on 4 vCPUs (AMD EPYC).", "r²SCAN+rVV10+SOC single point with band energies, 2 runs (18 atoms, 12 k-points, cell with vacuum): 51 s (with a search for the band edges over many further k-points) and 59 s (bands at 18 k-points) on 16 vCPUs (AMD EPYC).", "Together these used 16 vCPU-hours."]}}